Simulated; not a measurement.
{"formula": "NiVSe2", "space_group": "P2_1/m", "property": "relaxed structure and formation energy", "method": {"name": "r²SCAN", "program": "dft", "known_error": "On magnetic metals in our tests, it missed measured formation enthalpies by 0.08 eV per atom and volumes by 2% on average. Its competing phases and elements may have used any of our builds. Put on one zero, their energies agreed within 0.13 meV per atom in nine of ten, but about one magnetic run in fifty ended in another state."}, "notes": ["A learned potential took the relaxation's first steps, and DFT finished it. No distortion of lower symmetry was looked for, except any that an order of spins or orbitals brings, so the crystal may be unstable against one.", "The hull is built from a list of measured and predicted phases of these elements, in the same method. Most of those were relaxed by a learned potential and then loosely by DFT, which in a few left the potential's cell as it was.", "In our tests the cohesive energies of 22 transition metals missed by 0.4 eV per atom on average, and a compound carries its elements' errors in proportion.", "The states at the Fermi level are averaged over about 0.1 eV.", "A label such as Se1 counts that element's sites, in the structure's order.", "The formation energy is relative to ferromagnetic fcc Ni, bcc V and trigonal Se.", "Our list of phases has no other structure of this formula, so none was compared.", "Without a U, r²SCAN can turn an insulating sulfide or selenide with moments into a metal, as r²SCAN did GaV₄S₈ in our tests, though most such metals had no gap in HSE06 either.", "r²SCAN can give a metal moments that are too large, or that the real one lacks, and can choose the wrong order."], "values": {"formation_energy_eV_per_atom": -0.661, "energy_above_hull_meV_per_atom": 70, "cohesive_energy_eV_per_atom": 4.26, "band_gap_eV": 0.0, "states_at_fermi_level_per_eV_per_atom": 0.6, "unenhanced_sommerfeld_coefficient_mJ_per_K2_per_mol_of_atoms": 1.42, "density_g_per_cm3": 6.06, "volume_Å3_per_atom": 18.34, "magnetic_order": "ferrimagnetic", "kind_of_order_is_decided_in_this_method": true, "net_moment_μB_per_formula_unit": 1.09, "dimensions_of_bonding": 3, "is_polar": false, "nearest_neighbours_Å": {"Ni–Se": 2.35, "V–Se": 2.5}, "neighbours": {"Ni": "4 Se (2 at 2.35, 1 at 2.36 and 1 at 2.46 Å), 2 Ni at 2.46 Å and 1 V at 2.62 Å [NiSe₄ tetrahedron, angles 102 to 119°]", "V": "6 Se at 2.50 to 2.73 Å, 1 Ni at 2.62 Å and 2 V at 3.31 Å [VSe₆ octahedron, angles 79 to 98°]", "Se1": "1 Ni at 2.36 Å and 3 V (2 at 2.50 and 1 at 2.56 Å)", "Se2": "3 Ni (2 at 2.35 and 1 at 2.46 Å) and 3 V (1 at 2.60 and 2 at 2.73 Å)"}, "lowest_mixture_of_other_formulas": [{"formula": "V3Se4", "space_group": "C2/m", "share_of_atoms": 0.583, "formation_energy_eV_per_atom": -1.047, "structure_is_from": "the Materials Project"}, {"formula": "Ni3Se2", "space_group": "R32", "share_of_atoms": 0.417, "formation_energy_eV_per_atom": -0.289, "structure_is_from": "the Materials Project"}], "energy_above_that_mixture_meV_per_atom": 70}, "structure": {"cell": {"a": 6.405, "b": 3.66, "c": 6.587, "beta": 108.13}, "sites": [["Ni", "2e", 0.1057, 0.25, 0.109], ["V", "2e", 0.2938, 0.25, 0.5245], ["Se", "2e", 0.4932, 0.25, 0.2433], ["Se", "2e", 0.9948, 0.25, 0.7169]], "relaxed_in": "r²SCAN", "before_relaxation": {"source": "a calculated one from the Alexandria database", "space_group": "P2_1/m", "cell": {"a": 6.184, "b": 3.486, "c": 6.62, "beta": 105.81}, "sites": [["Ni", "2e", 0.1096, 0.25, 0.108], ["V", "2e", 0.3185, 0.25, 0.5149], ["Se", "2e", 0.5071, 0.25, 0.2323], ["Se", "2e", 0.9921, 0.25, 0.7067]]}}, "notes_on_the_results": {"notes": ["Through its 4 Se, Ni shares a face with 1 V, edges with 2 Ni, and corners with 2 Ni (Ni–Se–Ni 102°) and 9 V. Through its 6 Se, V shares a face with 1 Ni, edges with 6 V, and corners with 9 Ni."]}, "run_times": {"relaxation_and_ground_state": ["The learned potential PET-OMat, first guess at the structure, which DFT may not use (8 atoms): 6 s on 4 vCPUs (AMD EPYC).", "r²SCAN single point, 3 runs (8 atoms, spin-polarised): from 88 s (72 k-points) to 5.2 min (240 k-points, light settings) on 4 vCPUs (Intel Xeon), summing to 9.1 min.", "r²SCAN relaxation, 4 runs (spin-polarised): from 32 s (8 atoms, 294 k-points, 7 steps) to 60 s (16 atoms, 135 k-points, 6 steps) on 16 vCPUs (Intel Xeon), summing to 3.2 min.", "r²SCAN single point, 9 runs (8 atoms, 240 k-points, light settings): from 16 s to 63 s (spin-polarised) on 4 vCPUs (Intel Xeon), summing to 4.7 min.", "r²SCAN single point, 24 runs (spin-polarised): from 12 s (16 atoms, 120 k-points, light settings) to 77 s (16 atoms, 384 k-points) on 16 vCPUs (Intel Xeon), summing to 9.4 min.", "r²SCAN single point with band energies (8 atoms, 768 k-points, bands at 420 k-points, spin-polarised): 34 s on 16 vCPUs (Intel Xeon).", "Together these used 4.4 vCPU-hours."]}}